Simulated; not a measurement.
{"formula": "Sn4TeSe3", "space_group": "Pm", "property": "band gap under pressure", "method": {"name": "r²SCAN+rVV10, from cells of slightly less and more volume with the shape and atoms relaxed, at 0 K", "program": "dft", "known_error": "In our tests of r²SCAN on nine mostly stiff crystals without moments, the gap's dE/d ln V was on average 1.0 eV from the measured one and its dE/dP 7 meV per GPa, though a soft crystal's error per GPa can be many times that."}, "notes": ["Its molecules, chains or layers are only weakly bound to one another, so the modulus, and any slope per GPa, is rough.", "The slopes leave out spin–orbit coupling, which can change them.", "The remaining notes are on the crystal's structure and ground state.", "Without spin–orbit coupling, a narrow gap in r²SCAN+rVV10 of a compound of Sb, Te, Hg or Tl can be too wide as well as too narrow."], "caution": "Some of these results are doubtful; see the notes after them.", "values": {"gap_slope_with_pressure_meV_per_GPa": null, "gap_slope_with_log_volume_eV": null, "least_direct_gap_slope_with_log_volume_eV": 1.87, "hydrostatic_bulk_modulus_GPa": 27.7}, "structure": {"cell": {"a": 4.674, "b": 4.191, "c": 11.659, "beta": 90.09}, "sites": [["Sn", "1a", 0, 0, 0], ["Sn", "1a", 0.2414, 0, 0.518], ["Sn", "1b", 0.4394, 0.5, 0.271], ["Sn", "1b", 0.7477, 0.5, 0.7769], ["Te", "1a", 0.8777, 0, 0.2507], ["Se", "1a", 0.3613, 0, 0.7504], ["Se", "1b", 0.3802, 0.5, 0.0362], ["Se", "1b", 0.8557, 0.5, 0.5462]], "relaxed_in": "r²SCAN+rVV10", "starting_structure": "a calculated one from the Materials Project"}, "ground_state": {"method": "r²SCAN+rVV10", "program": "dft", "energy_above_hull_meV_per_atom": 14, "band_gap_eV": 0.71, "band_gap_with_spin_orbit_eV": 0.62, "magnetic_order": "none"}, "notes_on_the_results": {"notes": ["With 2% less and more volume (steps of 0.02 in ln V), and the shape and atoms relaxed, the pressure changes by +0.59 and −0.52 GPa, which is a bulk modulus of 27.7 GPa. Each 1% of volume changes a by 0.59%, b by 0.09% and c by 0.32%, and the angles too.", "The r²SCAN+rVV10 gap changes by −39 meV when squeezed and by +48 meV when stretched. Those make no single slope. The squeezed side alone gives a dE/d ln V of 1.96 eV and the stretched side 2.40, and neither counts as a result.", "The least direct gap changes by −36 meV when squeezed and by +39 meV when stretched, so its dE/d ln V is 1.87 eV and its dE/dP is −67.6 meV per GPa."]}, "run_times": {"this_property": ["r²SCAN+rVV10 relaxation in a fixed cell, 7 runs (8 atoms, 160 k-points): from 12 s (1 step) to 46 s (7 steps) on 16 vCPUs, summing to 2.9 min.", "r²SCAN+rVV10 single point with band energies, 2 runs (8 atoms, 100 k-points): 25 s (bands at 46 k-points) and 34 s (bands at 45 k-points) on 4 vCPUs (Intel Xeon).", "r²SCAN+rVV10 single point with band energies (8 atoms, 100 k-points, bands at 46 k-points): 15 s on 16 vCPUs (Intel Xeon).", "Together these used 54 vCPU-minutes."]}}